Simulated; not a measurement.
{"material": "amorphous Hf₀.₈Al₀.₂O₁.₉ on 4H-SiC", "family": "amorphous insulators on GaN and silicon carbide", "design": {"channel": "4H-SiC", "host": "Hf", "guest": "Al", "share": 0.2, "nitrogen": 0}, "what": "one periodic stack of amorphous Hf₀.₈Al₀.₂O₁.₉ and 4H-SiC(0001), with two interfaces", "formula": "Al6Hf24C120H24O69Si120", "method": "Quenched from the melt with the learned potential PET-MAD, and partly relaxed in r²SCAN with the channel's inner planes held. The barriers use this stack's line-up, HSE06 edges for the channel, and dielectric-dependent PBE0 edges for the vibrating glass. The channel is two mirrored halves, whose backs are capped with hydrogen and face each other across a gap.", "check_against_measurements": {"summary": "Barriers for holes were compared with 18 photoemission values from three groups, mostly of simple oxides on GaN. A change of insulator within one group's values was 0.63 eV off, against 1.03 eV for predicting no change, but among the metal oxides alone it was hardly better than predicting no change. Barriers for electrons failed the same check (1.6 eV off, no better than no change), and oxynitrides, the interface's own dipole and the other properties are unchecked.", "properties": {"barrier for holes": {"bar": "missed, with an error in a change of 0.63 eV, where 0.5 was allowed and predicting no change gives 1.03", "least_change_taken_as_resolved": "0.65 eV"}}, "failed": {"barrier for electrons": "an error in a change of 1.63 eV, against a bar of 0.50 and 1.60 for predicting no change"}}, "known_limit": "Against 12 measured cases on GaN and SiC, ten of this method's conduction edges were within about 0.8 eV, as often high as low. MgO's was about 3 eV too low, and that of an oxide of Al and Ti 1.5 eV too high. So a change in the barrier for electrons between insulators was no better than predicting none.", "caveats": ["By our own rule, a cell is partly crystallised if its cations' strongest Bragg peak is over half a perfect crystal's. Glassy ones have 0.15 to 0.4 of it, and some lie between.", "The hybrid's gaps of these glasses can miss those of real films by about 2 eV either way. Silica's is 9.9 eV against a measured 8.9 (Afanas'ev and Stesmans, 2000), and MgO's barriers on GaN are 2.3 eV for holes and 0.1 for electrons, against a measured 1.2 and 2.8 (Supardan and colleagues, 2019)."], "against_photoemission": "This very pair wasn't compared. In the check's HfO₂ on 4H-SiC, the insulator's conduction edge over the channel's valence edge is 0.23 eV above one group's measured value, and the barrier for holes is 0.57 eV above one group's measured value. This design may miss by another amount.", "quench_ps": 13.8, "partly_crystallised": false, "strongest_bragg_peak_of_the_cations": 0.225, "barriers_ev": {"electrons": 0.898, "holes": 2.354}, "r2scan_gap_at_one_k_point_ev": 2.903, "largest_force_left_ev_angstrom": 0.033, "structure_from_learned_potential": {"lattice_angstrom": [[9.228, 5.328, 0.0], [-9.228, 5.328, 0.0], [0.0, 0.0, 42.992]], "sites_fractional": [["Si", 0.9985, 0.5001, 0.6379], ["Si", 0.1641, 0.8327, 0.6387], ["Si", 0.9964, 0.001, 0.639], ["Si", 0.1698, 0.335, 0.638], ["Si", 0.3327, 0.668, 0.6375], ["Si", 0.3342, 0.1643, 0.6367], ["Si", 0.4978, 0.5018, 0.6381], ["Si", 0.6676, 0.835, 0.6378], ["Si", 0.4987, 0.9968, 0.6365], ["Si", 0.6664, 0.334, 0.6392], ["Si", 0.8282, 0.6621, 0.6383], ["Si", 0.8358, 0.169, 0.636], ["C", 0.165, 0.6676, 0.6234], ["C", 0.3312, 0.9971, 0.6225], ["C", 0.1657, 0.1647, 0.6237], ["C", 0.3335, 0.5017, 0.6228], ["C", 0.5008, 0.8326, 0.6227], ["C", 0.4999, 0.3344, 0.624], ["C", 0.6654, 0.6665, 0.6233], ["C", 0.8334, 0.0003, 0.6227], ["C", 0.666, 0.1678, 0.6233], ["C", 0.831, 0.4984, 0.6232], ["C", 0.9965, 0.8326, 0.6247], ["C", 0.0031, 0.3362, 0.623], ["Si", 0.1663, 0.667, 0.5793], ["Si", 0.3325, 0.999, 0.5788], ["Si", 0.1661, 0.166, 0.5793], ["Si", 0.3334, 0.5004, 0.579], ["Si", 0.5002, 0.833, 0.5789], ["Si", 0.5002, 0.3337, 0.5793], ["Si", 0.6663, 0.6665, 0.5792], ["Si", 0.8335, 0.9997, 0.5789], ["Si", 0.6664, 0.1673, 0.5791], ["Si", 0.8325, 0.4995, 0.5792], ["Si", 0.9993, 0.8333, 0.5797], ["Si", 0.001, 0.3343, 0.579], ["C", 0.1667, 0.5, 0.5643], ["C", 0.3333, 0.8333, 0.5643], ["C", 0.1667, 1.0, 0.5643], ["C", 0.3333, 0.3333, 0.5643], ["C", 0.5, 0.6667, 0.5643], ["C", 0.5, 0.1667, 0.5643], ["C", 0.6667, 0.5, 0.5643], ["C", 0.8333, 0.8333, 0.5643], ["C", 0.6667, 1.0, 0.5643], ["C", 0.8333, 0.3333, 0.5643], ["C", 0.0, 0.6667, 0.5643], ["C", 0.0, 0.1667, 0.5643], ["Si", 0.1667, 0.5, 0.5203], ["Si", 0.3333, 0.8333, 0.5203], ["Si", 0.1667, 1.0, 0.5203], ["Si", 0.3333, 0.3333, 0.5203], ["Si", 0.5, 0.6667, 0.5203], ["Si", 0.5, 0.1667, 0.5203], ["Si", 0.6667, 0.5, 0.5203], ["Si", 0.8333, 0.8333, 0.5203], ["Si", 0.6667, 1.0, 0.5203], ["Si", 0.8333, 0.3333, 0.5203], ["Si", 0.0, 0.6667, 0.5203], ["Si", 0.0, 0.1667, 0.5203], ["C", 0.1667, 0.6667, 0.5056], ["C", 0.3333, 0.0, 0.5056], ["C", 0.1667, 0.1667, 0.5056], ["C", 0.3333, 0.5, 0.5056], ["C", 0.5, 0.8333, 0.5056], ["C", 0.5, 0.3333, 0.5056], ["C", 0.6667, 0.6667, 0.5056], ["C", 0.8333, 0.0, 0.5056], ["C", 0.6667, 0.1667, 0.5056], ["C", 0.8333, 0.5, 0.5056], ["C", 0.0, 0.8333, 0.5056], ["C", 0.0, 0.3333, 0.5056], ["Si", 0.1667, 0.6667, 0.4617], ["Si", 0.3333, 0.0, 0.4617], ["Si", 0.1667, 0.1667, 0.4617], ["Si", 0.3333, 0.5, 0.4617], ["Si", 0.5, 0.8333, 0.4617], ["Si", 0.5, 0.3333, 0.4617], ["Si", 0.6667, 0.6667, 0.4617], ["Si", 0.8333, 0.0, 0.4617], ["Si", 0.6667, 0.1667, 0.4617], ["Si", 0.8333, 0.5, 0.4617], ["Si", 0.0, 0.8333, 0.4617], ["Si", 0.0, 0.3333, 0.4617], ["C", 1.0, 0.5, 0.4472], ["C", 0.1667, 0.8333, 0.4472], ["C", 0.0, 0.0, 0.4472], ["C", 0.1667, 0.3333, 0.4472], ["C", 0.3333, 0.6667, 0.4472], ["C", 0.3333, 0.1667, 0.4472], ["C", 0.5, 0.5, 0.4472], ["C", 0.6667, 0.8333, 0.4472], ["C", 0.5, 1.0, 0.4472], ["C", 0.6667, 0.3333, 0.4472], ["C", 0.8333, 0.6667, 0.4472], ["C", 0.8333, 0.1667, 0.4472], ["Si", 1.0, 0.5, 0.4032], ["Si", 0.1667, 0.8333, 0.4032], ["Si", 0.0, 0.0, 0.4032], ["Si", 0.1667, 0.3333, 0.4032], ["Si", 0.3333, 0.6667, 0.4032], ["Si", 0.3333, 0.1667, 0.4032], ["Si", 0.5, 0.5, 0.4032], ["Si", 0.6667, 0.8333, 0.4032], ["Si", 0.5, 1.0, 0.4032], ["Si", 0.6667, 0.3333, 0.4032], ["Si", 0.8333, 0.6667, 0.4032], ["Si", 0.8333, 0.1667, 0.4032], ["C", 0.1667, 0.6667, 0.3885], ["C", 0.3333, 0.0, 0.3885], ["C", 0.1667, 0.1667, 0.3885], ["C", 0.3333, 0.5, 0.3885], ["C", 0.5, 0.8333, 0.3885], ["C", 0.5, 0.3333, 0.3885], ["C", 0.6667, 0.6667, 0.3885], ["C", 0.8333, 0.0, 0.3885], ["C", 0.6667, 0.1667, 0.3885], ["C", 0.8333, 0.5, 0.3885], ["C", 0.0, 0.8333, 0.3885], ["C", 0.0, 0.3333, 0.3885], ["H", 0.1667, 0.6667, 0.3636], ["H", 0.3333, 0.0, 0.3636], ["H", 0.1667, 0.1667, 0.3636], ["H", 0.3333, 0.5, 0.3636], ["H", 0.5, 0.8333, 0.3636], ["H", 0.5, 0.3333, 0.3636], ["H", 0.6667, 0.6667, 0.3636], ["H", 0.8333, 0.0, 0.3636], ["H", 0.6667, 0.1667, 0.3636], ["H", 0.8333, 0.5, 0.3636], ["H", 0.0, 0.8333, 0.3636], ["H", 0.0, 0.3333, 0.3636], ["Si", 0.9985, 0.501, 0.0003], ["Si", 0.1717, 0.8386, 0.9986], ["Si", 0.0003, 0.0037, 0.9988], ["Si", 0.1672, 0.3362, 0.0008], ["Si", 0.3379, 0.6706, 0.002], ["Si", 0.3403, 0.1779, 0.9984], ["Si", 0.5006, 0.5086, 0.9998], ["Si", 0.6676, 0.8379, 0.9995], ["Si", 0.5066, 0.0086, 0.0], ["Si", 0.6666, 0.3386, 0.9988], ["Si", 0.8356, 0.6733, 0.0004], ["Si", 0.8332, 0.1695, 1.0], ["C", 0.1685, 0.6705, 0.0142], ["C", 0.3366, 0.0068, 0.0127], ["C", 0.1687, 0.169, 0.0136], ["C", 0.333, 0.5024, 0.0155], ["C", 0.5028, 0.8388, 0.0147], ["C", 0.5022, 0.3415, 0.0144], ["C", 0.6676, 0.672, 0.0145], ["C", 0.8341, 0.0026, 0.0143], ["C", 0.67, 0.1735, 0.015], ["C", 0.8339, 0.5042, 0.0139], ["C", 0.0055, 0.8394, 0.0137], ["C", 0.0001, 0.3353, 0.0145], ["Si", 0.1667, 0.6675, 0.0585], ["Si", 0.3336, 0.0013, 0.0578], ["Si", 0.1671, 0.1667, 0.0581], ["Si", 0.3332, 0.5, 0.059], ["Si", 0.5009, 0.8346, 0.0587], ["Si", 0.5004, 0.3348, 0.0582], ["Si", 0.6666, 0.6674, 0.0585], ["Si", 0.8333, 0.0001, 0.0583], ["Si", 0.6674, 0.168, 0.0585], ["Si", 0.833, 0.5003, 0.0582], ["Si", 0.0014, 0.8347, 0.0582], ["Si", 0.9998, 0.3334, 0.0586], ["C", 0.1667, 0.5, 0.0731], ["C", 0.3333, 0.8333, 0.0731], ["C", 0.1667, 1.0, 0.0731], ["C", 0.3333, 0.3333, 0.0731], ["C", 0.5, 0.6667, 0.0731], ["C", 0.5, 0.1667, 0.0731], ["C", 0.6667, 0.5, 0.0731], ["C", 0.8333, 0.8333, 0.0731], ["C", 0.6667, 1.0, 0.0731], ["C", 0.8333, 0.3333, 0.0731], ["C", 0.0, 0.6667, 0.0731], ["C", 0.0, 0.1667, 0.0731], ["Si", 0.1667, 0.5, 0.1171], ["Si", 0.3333, 0.8333, 0.1171], ["Si", 0.1667, 1.0, 0.1171], ["Si", 0.3333, 0.3333, 0.1171], ["Si", 0.5, 0.6667, 0.1171], ["Si", 0.5, 0.1667, 0.1171], ["Si", 0.6667, 0.5, 0.1171], ["Si", 0.8333, 0.8333, 0.1171], ["Si", 0.6667, 1.0, 0.1171], ["Si", 0.8333, 0.3333, 0.1171], ["Si", 0.0, 0.6667, 0.1171], ["Si", 0.0, 0.1667, 0.1171], ["C", 0.1667, 0.6667, 0.1318], ["C", 0.3333, 0.0, 0.1318], ["C", 0.1667, 0.1667, 0.1318], ["C", 0.3333, 0.5, 0.1318], ["C", 0.5, 0.8333, 0.1318], ["C", 0.5, 0.3333, 0.1318], ["C", 0.6667, 0.6667, 0.1318], ["C", 0.8333, 0.0, 0.1318], ["C", 0.6667, 0.1667, 0.1318], ["C", 0.8333, 0.5, 0.1318], ["C", 0.0, 0.8333, 0.1318], ["C", 0.0, 0.3333, 0.1318], ["Si", 0.1667, 0.6667, 0.1757], ["Si", 0.3333, 0.0, 0.1757], ["Si", 0.1667, 0.1667, 0.1757], ["Si", 0.3333, 0.5, 0.1757], ["Si", 0.5, 0.8333, 0.1757], ["Si", 0.5, 0.3333, 0.1757], ["Si", 0.6667, 0.6667, 0.1757], ["Si", 0.8333, 0.0, 0.1757], ["Si", 0.6667, 0.1667, 0.1757], ["Si", 0.8333, 0.5, 0.1757], ["Si", 0.0, 0.8333, 0.1757], ["Si", 0.0, 0.3333, 0.1757], ["C", 1.0, 0.5, 0.1902], ["C", 0.1667, 0.8333, 0.1902], ["C", 0.0, 0.0, 0.1902], ["C", 0.1667, 0.3333, 0.1902], ["C", 0.3333, 0.6667, 0.1902], ["C", 0.3333, 0.1667, 0.1902], ["C", 0.5, 0.5, 0.1902], ["C", 0.6667, 0.8333, 0.1902], ["C", 0.5, 1.0, 0.1902], ["C", 0.6667, 0.3333, 0.1902], ["C", 0.8333, 0.6667, 0.1902], ["C", 0.8333, 0.1667, 0.1902], ["Si", 1.0, 0.5, 0.2343], ["Si", 0.1667, 0.8333, 0.2343], ["Si", 0.0, 0.0, 0.2343], ["Si", 0.1667, 0.3333, 0.2343], ["Si", 0.3333, 0.6667, 0.2343], ["Si", 0.3333, 0.1667, 0.2343], ["Si", 0.5, 0.5, 0.2343], ["Si", 0.6667, 0.8333, 0.2343], ["Si", 0.5, 1.0, 0.2343], ["Si", 0.6667, 0.3333, 0.2343], ["Si", 0.8333, 0.6667, 0.2343], ["Si", 0.8333, 0.1667, 0.2343], ["C", 0.1667, 0.6667, 0.2489], ["C", 0.3333, 0.0, 0.2489], ["C", 0.1667, 0.1667, 0.2489], ["C", 0.3333, 0.5, 0.2489], ["C", 0.5, 0.8333, 0.2489], ["C", 0.5, 0.3333, 0.2489], ["C", 0.6667, 0.6667, 0.2489], ["C", 0.8333, 0.0, 0.2489], ["C", 0.6667, 0.1667, 0.2489], ["C", 0.8333, 0.5, 0.2489], ["C", 0.0, 0.8333, 0.2489], ["C", 0.0, 0.3333, 0.2489], ["H", 0.1667, 0.6667, 0.2738], ["H", 0.3333, 0.0, 0.2738], ["H", 0.1667, 0.1667, 0.2738], ["H", 0.3333, 0.5, 0.2738], ["H", 0.5, 0.8333, 0.2738], ["H", 0.5, 0.3333, 0.2738], ["H", 0.6667, 0.6667, 0.2738], ["H", 0.8333, 0.0, 0.2738], ["H", 0.6667, 0.1667, 0.2738], ["H", 0.8333, 0.5, 0.2738], ["H", 0.0, 0.8333, 0.2738], ["H", 0.0, 0.3333, 0.2738], ["Hf", 0.6503, 0.5505, 0.8808], ["Hf", 0.5162, 0.1454, 0.7032], ["O", 0.3451, 0.532, 0.9103], ["O", 0.4352, 0.8092, 0.7403], ["O", 0.3316, 0.6758, 0.6752], ["Hf", 0.9102, 0.7829, 0.7745], ["O", 0.6827, 0.1312, 0.7223], ["O", 0.4985, 0.8371, 0.9128], ["O", 0.2735, 0.2118, 0.7287], ["O", 0.2998, 0.6744, 0.8426], ["Hf", 0.3425, 0.3538, 0.9312], ["Hf", 0.3257, 0.4139, 0.7117], ["O", 0.8304, 0.59, 0.9064], ["O", 0.2387, 0.4048, 0.8483], ["O", 0.0368, 0.0851, 0.8477], ["Hf", 0.6683, 0.6866, 0.7071], ["O", 0.2074, 0.875, 0.8616], ["Hf", 0.1634, 0.014, 0.7044], ["O", 0.9979, 0.0057, 0.6787], ["O", 0.9849, 0.2343, 0.7381], ["O", 0.8312, 0.0044, 0.9126], ["O", 0.1905, 0.3381, 0.6753], ["O", 0.8398, 0.6966, 0.9633], ["Hf", 0.0018, 0.1858, 0.9304], ["O", 0.5374, 0.7566, 0.7965], ["Hf", 0.3122, 0.0851, 0.767], ["O", 0.4984, 0.5121, 0.6768], ["O", 0.1731, 0.2138, 0.908], ["O", 0.8011, 0.5951, 0.7979], ["O", 0.6423, 0.6861, 0.9125], ["O", 0.0111, 0.5077, 0.9622], ["Hf", 0.3782, 0.5744, 0.8171], ["O", 0.9878, 0.0042, 0.9602], ["Hf", 0.1861, 0.5163, 0.8805], ["O", 0.8341, 0.8886, 0.7973], ["Al", 0.591, 0.8676, 0.7615], ["O", 0.3612, 0.2052, 0.9602], ["O", 0.9977, 0.5037, 0.8584], ["O", 0.6792, 0.8385, 0.6759], ["O", 0.8148, 0.7722, 0.8615], ["O", 0.1618, 0.8396, 0.6776], ["Hf", 0.2772, 0.7486, 0.7121], ["O", 0.8353, 0.1636, 0.9617], ["O", 0.7257, 0.2743, 0.8026], ["O", 0.8457, 0.392, 0.7466], ["O", 0.1668, 0.3279, 0.9623], ["Al", 0.5395, 0.2307, 0.931], ["O", 0.0668, 0.5798, 0.7967], ["Hf", 0.2041, 0.7775, 0.819], ["O", 0.7126, 0.0111, 0.8408], ["O", 0.6578, 0.836, 0.9606], ["O", 0.8108, 0.6438, 0.677], ["O", 0.957, 0.2553, 0.8033], ["Hf", 0.8514, 0.4222, 0.8953], ["Al", 0.691, 0.2188, 0.7605], ["Hf", 0.0644, 0.4351, 0.7586], ["O", 0.5072, 0.5605, 0.7338], ["O", 0.0448, 0.8267, 0.814], ["O", 0.8208, 0.6679, 0.7342], ["O", 0.6613, 0.3299, 0.6784], ["Hf", 0.6515, 0.0184, 0.9283], ["Al", 0.172, 0.6505, 0.9493], ["O", 0.342, 0.1525, 0.6753], ["O", 0.5181, 0.3701, 0.9078], ["O", 0.849, 0.1704, 0.6733], ["O", 0.3229, 0.9776, 0.7234], ["Hf", 0.6977, 0.8266, 0.8315], ["O", 0.7289, 0.4283, 0.858], ["Al", 0.4919, 0.6875, 0.9343], ["Al", 0.7708, 0.1347, 0.8105], ["O", 0.692, 0.2206, 0.9101], ["O", 0.2242, 0.518, 0.7279], ["Hf", 0.2325, 0.8924, 0.909], ["O", 0.2588, 0.1818, 0.7987], ["O", 0.4831, 0.5255, 0.962], ["O", 0.2325, 0.4363, 0.7871], ["O", 0.6573, 0.3357, 0.9615], ["Hf", 0.8858, 0.5369, 0.7107], ["Hf", 0.1305, 0.2444, 0.8173], ["O", 0.3285, 0.9347, 0.7921], ["O", 0.0749, 0.6395, 0.7328], ["Hf", 0.0271, 0.9057, 0.8565], ["O", 0.678, 0.0485, 0.7763], ["O", 0.0115, 0.3604, 0.9054], ["O", 0.0883, 0.9437, 0.7494], ["O", 0.5259, 0.0244, 0.9625], ["O", 0.3375, 0.6701, 0.9631], ["O", 0.4043, 0.0711, 0.9125], ["O", 0.1804, 0.6743, 0.909], ["Hf", 0.8597, 0.4733, 0.8187], ["Hf", 0.8469, 0.8189, 0.9291], ["O", 0.546, 0.6027, 0.8446], ["O", 0.9867, 0.5044, 0.6757], ["O", 0.7297, 0.8738, 0.7356], ["O", 0.1813, 0.8212, 0.9592], ["O", 0.5234, 0.2102, 0.7514], ["Hf", 0.8365, 0.0807, 0.7127], ["O", 0.0429, 0.8939, 0.9049], ["O", 0.4923, 0.9913, 0.6745]]}, "structure_after_r2scan": {"lattice_angstrom": [[9.228, 5.328, 0.0], [-9.228, 5.328, 0.0], [0.0, 0.0, 42.992]], "sites_fractional": [["Si", 0.9991, 0.5001, 0.6381], ["Si", 0.1641, 0.832, 0.6381], ["Si", 0.9961, 0.9988, 0.6383], ["Si", 0.1679, 0.3326, 0.6377], ["Si", 0.3309, 0.6659, 0.638], ["Si", 0.3332, 0.1626, 0.6367], ["Si", 0.4956, 0.4992, 0.6379], ["Si", 0.668, 0.8342, 0.6375], ["Si", 0.4984, 0.996, 0.636], ["Si", 0.6657, 0.3316, 0.639], ["Si", 0.8278, 0.6607, 0.6384], ["Si", 0.8343, 0.1673, 0.6358], ["C", 0.1649, 0.6666, 0.6233], ["C", 0.3311, 0.9965, 0.6222], ["C", 0.1653, 0.1634, 0.6235], ["C", 0.3319, 0.5002, 0.6228], ["C", 0.4997, 0.8305, 0.623], ["C", 0.4993, 0.3329, 0.6241], ["C", 0.6644, 0.6648, 0.6235], ["C", 0.8331, 0.9994, 0.6224], ["C", 0.6654, 0.1665, 0.6229], ["C", 0.8309, 0.4971, 0.6235], ["C", 0.9957, 0.8307, 0.6244], ["C", 0.0018, 0.3351, 0.6231], ["Si", 0.1663, 0.6667, 0.5793], ["Si", 0.3325, 0.9989, 0.5787], ["Si", 0.1661, 0.1657, 0.5792], ["Si", 0.3332, 0.5003, 0.5791], ["Si", 0.4999, 0.8324, 0.579], ["Si", 0.5001, 0.3334, 0.5794], ["Si", 0.6661, 0.6662, 0.5793], ["Si", 0.8335, 0.9996, 0.5788], ["Si", 0.6664, 0.1671, 0.579], ["Si", 0.8326, 0.4991, 0.5793], ["Si", 0.999, 0.8327, 0.5796], ["Si", 0.0008, 0.3343, 0.5791], ["C", 0.1667, 0.5, 0.5643], ["C", 0.3333, 0.8333, 0.5643], ["C", 0.1667, 1.0, 0.5643], ["C", 0.3333, 0.3333, 0.5643], ["C", 0.5, 0.6667, 0.5643], ["C", 0.5, 0.1667, 0.5643], ["C", 0.6667, 0.5, 0.5643], ["C", 0.8333, 0.8333, 0.5643], ["C", 0.6667, 1.0, 0.5643], ["C", 0.8333, 0.3333, 0.5643], ["C", 0.0, 0.6667, 0.5643], ["C", 0.0, 0.1667, 0.5643], ["Si", 0.1667, 0.5, 0.5203], ["Si", 0.3333, 0.8333, 0.5203], ["Si", 0.1667, 1.0, 0.5203], ["Si", 0.3333, 0.3333, 0.5203], ["Si", 0.5, 0.6667, 0.5203], ["Si", 0.5, 0.1667, 0.5203], ["Si", 0.6667, 0.5, 0.5203], ["Si", 0.8333, 0.8333, 0.5203], ["Si", 0.6667, 1.0, 0.5203], ["Si", 0.8333, 0.3333, 0.5203], ["Si", 0.0, 0.6667, 0.5203], ["Si", 0.0, 0.1667, 0.5203], ["C", 0.1667, 0.6667, 0.5056], ["C", 0.3333, 0.0, 0.5056], ["C", 0.1667, 0.1667, 0.5056], ["C", 0.3333, 0.5, 0.5056], ["C", 0.5, 0.8333, 0.5056], ["C", 0.5, 0.3333, 0.5056], ["C", 0.6667, 0.6667, 0.5056], ["C", 0.8333, 0.0, 0.5056], ["C", 0.6667, 0.1667, 0.5056], ["C", 0.8333, 0.5, 0.5056], ["C", 0.0, 0.8333, 0.5056], ["C", 0.0, 0.3333, 0.5056], ["Si", 0.1667, 0.6667, 0.4617], ["Si", 0.3333, 0.0, 0.4617], ["Si", 0.1667, 0.1667, 0.4617], ["Si", 0.3333, 0.5, 0.4617], ["Si", 0.5, 0.8333, 0.4617], ["Si", 0.5, 0.3333, 0.4617], ["Si", 0.6667, 0.6667, 0.4617], ["Si", 0.8333, 0.0, 0.4617], ["Si", 0.6667, 0.1667, 0.4617], ["Si", 0.8333, 0.5, 0.4617], ["Si", 0.0, 0.8333, 0.4617], ["Si", 0.0, 0.3333, 0.4617], ["C", 1.0, 0.5, 0.4472], ["C", 0.1667, 0.8333, 0.4472], ["C", 0.0, 0.0, 0.4472], ["C", 0.1667, 0.3333, 0.4472], ["C", 0.3333, 0.6667, 0.4472], ["C", 0.3333, 0.1667, 0.4472], ["C", 0.5, 0.5, 0.4472], ["C", 0.6667, 0.8333, 0.4472], ["C", 0.5, 1.0, 0.4472], ["C", 0.6667, 0.3333, 0.4472], ["C", 0.8333, 0.6667, 0.4472], ["C", 0.8333, 0.1667, 0.4472], ["Si", 1.0, 0.5, 0.4032], ["Si", 0.1667, 0.8333, 0.4032], ["Si", 0.0, 0.0, 0.4032], ["Si", 0.1667, 0.3333, 0.4032], ["Si", 0.3333, 0.6667, 0.4032], ["Si", 0.3333, 0.1667, 0.4032], ["Si", 0.5, 0.5, 0.4032], ["Si", 0.6667, 0.8333, 0.4032], ["Si", 0.5, 1.0, 0.4032], ["Si", 0.6667, 0.3333, 0.4032], ["Si", 0.8333, 0.6667, 0.4032], ["Si", 0.8333, 0.1667, 0.4032], ["C", 0.1667, 0.6667, 0.3885], ["C", 0.3333, 0.0, 0.3885], ["C", 0.1667, 0.1667, 0.3885], ["C", 0.3333, 0.5, 0.3885], ["C", 0.5, 0.8333, 0.3885], ["C", 0.5, 0.3333, 0.3885], ["C", 0.6667, 0.6667, 0.3885], ["C", 0.8333, 0.0, 0.3885], ["C", 0.6667, 0.1667, 0.3885], ["C", 0.8333, 0.5, 0.3885], ["C", 0.0, 0.8333, 0.3885], ["C", 0.0, 0.3333, 0.3885], ["H", 0.1667, 0.6667, 0.3636], ["H", 0.3333, 0.0, 0.3636], ["H", 0.1667, 0.1667, 0.3636], ["H", 0.3333, 0.5, 0.3636], ["H", 0.5, 0.8333, 0.3636], ["H", 0.5, 0.3333, 0.3636], ["H", 0.6667, 0.6667, 0.3636], ["H", 0.8333, 0.0, 0.3636], ["H", 0.6667, 0.1667, 0.3636], ["H", 0.8333, 0.5, 0.3636], ["H", 0.0, 0.8333, 0.3636], ["H", 0.0, 0.3333, 0.3636], ["Si", 0.997, 0.4969, 0.0003], ["Si", 0.1704, 0.834, 0.9984], ["Si", 0.9991, 0.9992, 0.9989], ["Si", 0.1662, 0.3323, 0.0008], ["Si", 0.3368, 0.6667, 0.0019], ["Si", 0.3389, 0.173, 0.9989], ["Si", 0.4996, 0.5045, 0.9998], ["Si", 0.6664, 0.8338, 0.9996], ["Si", 0.5054, 0.0059, 0.9998], ["Si", 0.6659, 0.3349, 0.9987], ["Si", 0.8343, 0.6692, 0.0004], ["Si", 0.8323, 0.1657, 0.0], ["C", 0.1675, 0.6669, 0.0142], ["C", 0.3353, 0.0026, 0.0127], ["C", 0.1676, 0.1655, 0.0137], ["C", 0.3322, 0.4992, 0.0154], ["C", 0.5016, 0.836, 0.0144], ["C", 0.5016, 0.338, 0.0144], ["C", 0.6667, 0.6684, 0.0145], ["C", 0.8333, 0.9992, 0.0143], ["C", 0.6692, 0.1702, 0.0149], ["C", 0.8329, 0.5008, 0.0139], ["C", 0.0045, 0.8354, 0.0136], ["C", 0.9994, 0.332, 0.0145], ["Si", 0.1666, 0.6668, 0.0585], ["Si", 0.3333, 0.0005, 0.0578], ["Si", 0.1668, 0.166, 0.0581], ["Si", 0.3329, 0.4993, 0.059], ["Si", 0.5007, 0.8342, 0.0585], ["Si", 0.5003, 0.3344, 0.0582], ["Si", 0.6664, 0.6667, 0.0584], ["Si", 0.8331, 0.9995, 0.0583], ["Si", 0.6673, 0.1675, 0.0584], ["Si", 0.8327, 0.4996, 0.0582], ["Si", 0.0014, 0.8341, 0.0581], ["Si", 0.9995, 0.3328, 0.0585], ["C", 0.1667, 0.5, 0.0731], ["C", 0.3333, 0.8333, 0.0731], ["C", 0.1667, 1.0, 0.0731], ["C", 0.3333, 0.3333, 0.0731], ["C", 0.5, 0.6667, 0.0731], ["C", 0.5, 0.1667, 0.0731], ["C", 0.6667, 0.5, 0.0731], ["C", 0.8333, 0.8333, 0.0731], ["C", 0.6667, 1.0, 0.0731], ["C", 0.8333, 0.3333, 0.0731], ["C", 0.0, 0.6667, 0.0731], ["C", 0.0, 0.1667, 0.0731], ["Si", 0.1667, 0.5, 0.1171], ["Si", 0.3333, 0.8333, 0.1171], ["Si", 0.1667, 1.0, 0.1171], ["Si", 0.3333, 0.3333, 0.1171], ["Si", 0.5, 0.6667, 0.1171], ["Si", 0.5, 0.1667, 0.1171], ["Si", 0.6667, 0.5, 0.1171], ["Si", 0.8333, 0.8333, 0.1171], ["Si", 0.6667, 1.0, 0.1171], ["Si", 0.8333, 0.3333, 0.1171], ["Si", 0.0, 0.6667, 0.1171], ["Si", 0.0, 0.1667, 0.1171], ["C", 0.1667, 0.6667, 0.1318], ["C", 0.3333, 0.0, 0.1318], ["C", 0.1667, 0.1667, 0.1318], ["C", 0.3333, 0.5, 0.1318], ["C", 0.5, 0.8333, 0.1318], ["C", 0.5, 0.3333, 0.1318], ["C", 0.6667, 0.6667, 0.1318], ["C", 0.8333, 0.0, 0.1318], ["C", 0.6667, 0.1667, 0.1318], ["C", 0.8333, 0.5, 0.1318], ["C", 0.0, 0.8333, 0.1318], ["C", 0.0, 0.3333, 0.1318], ["Si", 0.1667, 0.6667, 0.1757], ["Si", 0.3333, 0.0, 0.1757], ["Si", 0.1667, 0.1667, 0.1757], ["Si", 0.3333, 0.5, 0.1757], ["Si", 0.5, 0.8333, 0.1757], ["Si", 0.5, 0.3333, 0.1757], ["Si", 0.6667, 0.6667, 0.1757], ["Si", 0.8333, 0.0, 0.1757], ["Si", 0.6667, 0.1667, 0.1757], ["Si", 0.8333, 0.5, 0.1757], ["Si", 0.0, 0.8333, 0.1757], ["Si", 0.0, 0.3333, 0.1757], ["C", 1.0, 0.5, 0.1902], ["C", 0.1667, 0.8333, 0.1902], ["C", 0.0, 0.0, 0.1902], ["C", 0.1667, 0.3333, 0.1902], ["C", 0.3333, 0.6667, 0.1902], ["C", 0.3333, 0.1667, 0.1902], ["C", 0.5, 0.5, 0.1902], ["C", 0.6667, 0.8333, 0.1902], ["C", 0.5, 1.0, 0.1902], ["C", 0.6667, 0.3333, 0.1902], ["C", 0.8333, 0.6667, 0.1902], ["C", 0.8333, 0.1667, 0.1902], ["Si", 1.0, 0.5, 0.2343], ["Si", 0.1667, 0.8333, 0.2343], ["Si", 0.0, 0.0, 0.2343], ["Si", 0.1667, 0.3333, 0.2343], ["Si", 0.3333, 0.6667, 0.2343], ["Si", 0.3333, 0.1667, 0.2343], ["Si", 0.5, 0.5, 0.2343], ["Si", 0.6667, 0.8333, 0.2343], ["Si", 0.5, 1.0, 0.2343], ["Si", 0.6667, 0.3333, 0.2343], ["Si", 0.8333, 0.6667, 0.2343], ["Si", 0.8333, 0.1667, 0.2343], ["C", 0.1667, 0.6667, 0.2489], ["C", 0.3333, 0.0, 0.2489], ["C", 0.1667, 0.1667, 0.2489], ["C", 0.3333, 0.5, 0.2489], ["C", 0.5, 0.8333, 0.2489], ["C", 0.5, 0.3333, 0.2489], ["C", 0.6667, 0.6667, 0.2489], ["C", 0.8333, 0.0, 0.2489], ["C", 0.6667, 0.1667, 0.2489], ["C", 0.8333, 0.5, 0.2489], ["C", 0.0, 0.8333, 0.2489], ["C", 0.0, 0.3333, 0.2489], ["H", 0.1667, 0.6667, 0.2738], ["H", 0.3333, 0.0, 0.2738], ["H", 0.1667, 0.1667, 0.2738], ["H", 0.3333, 0.5, 0.2738], ["H", 0.5, 0.8333, 0.2738], ["H", 0.5, 0.3333, 0.2738], ["H", 0.6667, 0.6667, 0.2738], ["H", 0.8333, 0.0, 0.2738], ["H", 0.6667, 0.1667, 0.2738], ["H", 0.8333, 0.5, 0.2738], ["H", 0.0, 0.8333, 0.2738], ["H", 0.0, 0.3333, 0.2738], ["Hf", 0.6444, 0.5338, 0.881], ["Hf", 0.5112, 0.1396, 0.7031], ["O", 0.3452, 0.5213, 0.9101], ["O", 0.4082, 0.7877, 0.7406], ["O", 0.3246, 0.6686, 0.676], ["Hf", 0.9149, 0.7489, 0.7712], ["O", 0.6721, 0.1134, 0.722], ["O", 0.4937, 0.8271, 0.9136], ["O", 0.2713, 0.2066, 0.7287], ["O", 0.295, 0.6498, 0.8424], ["Hf", 0.3407, 0.3434, 0.9315], ["Hf", 0.31, 0.4045, 0.7123], ["O", 0.8261, 0.5773, 0.9066], ["O", 0.2295, 0.3813, 0.8488], ["O", 0.0299, 0.0519, 0.847], ["Hf", 0.6525, 0.6719, 0.7066], ["O", 0.2043, 0.8524, 0.861], ["Hf", 0.1592, 0.0105, 0.7045], ["O", 0.9965, 0.0007, 0.6778], ["O", 0.9695, 0.1948, 0.7368], ["O", 0.8292, 0.9941, 0.9127], ["O", 0.184, 0.3321, 0.675], ["O", 0.8378, 0.6882, 0.9632], ["Hf", 0.9999, 0.1751, 0.9308], ["O", 0.5236, 0.7297, 0.7951], ["Hf", 0.3091, 0.0651, 0.7672], ["O", 0.491, 0.5054, 0.6767], ["O", 0.1713, 0.2053, 0.908], ["O", 0.7917, 0.5661, 0.7962], ["O", 0.6404, 0.6767, 0.9121], ["O", 0.0087, 0.501, 0.9623], ["Hf", 0.3709, 0.5467, 0.8167], ["O", 0.9871, 0.9962, 0.9603], ["Hf", 0.1821, 0.4992, 0.8805], ["O", 0.8293, 0.8501, 0.7925], ["Al", 0.5672, 0.8435, 0.7605], ["O", 0.3597, 0.1961, 0.9606], ["O", 0.9943, 0.4902, 0.8591], ["O", 0.6841, 0.8401, 0.6758], ["O", 0.8069, 0.7426, 0.8595], ["O", 0.1619, 0.8386, 0.6768], ["Hf", 0.2522, 0.7326, 0.7121], ["O", 0.8339, 0.1562, 0.9617], ["O", 0.7375, 0.2559, 0.8023], ["O", 0.8462, 0.3721, 0.7457], ["O", 0.1653, 0.3206, 0.9623], ["Al", 0.5326, 0.2136, 0.9324], ["O", 0.0589, 0.5474, 0.7966], ["Hf", 0.1994, 0.751, 0.8187], ["O", 0.7157, 0.978, 0.838], ["O", 0.6556, 0.8288, 0.9607], ["O", 0.8086, 0.6404, 0.677], ["O", 0.9559, 0.2139, 0.8006], ["Hf", 0.8469, 0.4091, 0.8962], ["Al", 0.6859, 0.1992, 0.7601], ["Hf", 0.0436, 0.3815, 0.7611], ["O", 0.4876, 0.5535, 0.7336], ["O", 0.0328, 0.7859, 0.8142], ["O", 0.7884, 0.6355, 0.7344], ["O", 0.6618, 0.3256, 0.6785], ["Hf", 0.6498, 0.0071, 0.9286], ["Al", 0.1695, 0.6422, 0.9494], ["O", 0.3399, 0.1496, 0.6753], ["O", 0.5144, 0.3561, 0.9084], ["O", 0.843, 0.1669, 0.673], ["O", 0.3186, 0.9702, 0.7226], ["Hf", 0.6958, 0.7938, 0.8269], ["O", 0.7235, 0.4109, 0.8588], ["Al", 0.4894, 0.6762, 0.9343], ["Al", 0.7684, 0.1055, 0.8089], ["O", 0.6864, 0.2067, 0.9104], ["O", 0.1902, 0.4949, 0.729], ["Hf", 0.2304, 0.8778, 0.9083], ["O", 0.2619, 0.1588, 0.8005], ["O", 0.4819, 0.5189, 0.9618], ["O", 0.2287, 0.4031, 0.7868], ["O", 0.656, 0.3293, 0.9614], ["Hf", 0.874, 0.5221, 0.7102], ["Hf", 0.1308, 0.2164, 0.8185], ["O", 0.3173, 0.9094, 0.7915], ["O", 0.0511, 0.6615, 0.7326], ["Hf", 0.019, 0.8732, 0.8559], ["O", 0.6605, 0.0239, 0.776], ["O", 0.0061, 0.3461, 0.9055], ["O", 0.0865, 0.9356, 0.7494], ["O", 0.5239, 0.0235, 0.962], ["O", 0.335, 0.6622, 0.963], ["O", 0.3967, 0.0598, 0.9121], ["O", 0.1777, 0.6593, 0.909], ["Hf", 0.8542, 0.4553, 0.8194], ["Hf", 0.8445, 0.8083, 0.929], ["O", 0.5398, 0.5742, 0.843], ["O", 0.9928, 0.5095, 0.6762], ["O", 0.7027, 0.8526, 0.7342], ["O", 0.1798, 0.8134, 0.9591], ["O", 0.5203, 0.1964, 0.7523], ["Hf", 0.8154, 0.0525, 0.7098], ["O", 0.0386, 0.8761, 0.9042], ["O", 0.4949, 0.9929, 0.6738]]}, "definitions": "The barrier for holes is the channel's valence edge less the insulator's, and that for electrons is the insulator's conduction edge less the channel's. By our own rule, the glass's valence edge passes over one filled level for every 20 anions, which in oxides usually puts it 0.2 to 0.7 eV under the highest, and with nitrogen can put it further. Its conduction edge passes over up to as many empty levels that are spread over fewer than ten atoms.", "run_times": ["r²SCAN and HSE06 on the channel's crystal (8 atoms): 8 s on 16 vCPUs (Intel Xeon).", "melt, quench and vibrations of the glass with PET-MAD, 6 runs (116 atoms): 1,861 to 2,797 s each on 4 vCPUs (AMD EPYC).", "r²SCAN relaxation of the glass in the DFT code, 6 runs (116 atoms): 190 to 754 s each on 16 vCPUs (AMD EPYC, Intel Xeon).", "levels of the glass in the DFT code, once with HSE06 and twice with dielectric-dependent PBE0, 6 runs (116 atoms): 586 to 992 s each on 16 vCPUs (AMD EPYC, Intel Xeon).", "melt and quench of the insulator on the channel with PET-MAD, 10 runs (267 atoms): 998 to 1,967 s each on 16 vCPUs (AMD EPYC).", "r²SCAN relaxation of the stack in the DFT code, 10 runs (363 atoms): 202 to 383 s each on 16 vCPUs (AMD EPYC, Intel Xeon)."]}